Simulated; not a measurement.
{"series": "A metal's adatom takes a ligand from the terrace and desorbs (the metal and its face: Ru on Ru(10-10); the atoms of that element that it already has: 0; its other ligands, which are O atoms: 1; the atoms of that element on the cell's terrace: 4)", "what_changes": "the element that it takes", "about": "These values are gathered from the members' own records, and the series may have further members that aren't given here. A pair of members is compared in the methods that have both. The methods disagree on it if two put it in opposite orders, each by more than any stated margin, and it's otherwise too close to tell if one is within that margin. Signs are counted likewise. A percentage is null where the mean size is within the margin. Agreement between methods doesn't show that they're right.", "quantities": [{"quantity": "the barrier to the ligand's uptake, from the lowest earlier minimum, in eV", "methods_and_checks": ["Plane-wave PAW DFT on slabs in the DFT code, with no zero-point terms. A learned potential proposed the structures, r²SCAN+rVV10 converged them, and any other method is a single point on those. This sort of step hasn't been checked against measurements. In a related check of 14 measured bonds of H, O, Cl and I atoms to metals, r²SCAN+rVV10 overbound by a mean 12% (28% in the four with a halogen), where RPBE erred by 5%. The methods' agreement is therefore also counted without them. Each member's path starts from just one arrangement. So a difference of several tenths of an eV, or as much as a barrier itself, may only reflect the side from which the ligand comes, or a missed path."], "members": [{"member": "F", "note": "Its own record lists a doubt. The barrier's saddle is that of the approach across the terrace, with the new bond's atoms still 3.9 Å apart. Its path ends 0.64 eV above the lowest adsorbed product found.", "r²SCAN+rVV10": 0.15, "rev-vdW-DF2": 0.11, "RPBE": 0.04}, {"member": "Cl", "note": "Its own record lists a doubt. The barrier's saddle is that of the approach across the terrace, with the new bond's atoms still 4.6 Å apart. The new bond forms over another saddle than the barrier's, which r²SCAN+rVV10 puts at +0.13 eV from the surface before the step.", "r²SCAN+rVV10": 0.16, "rev-vdW-DF2": 0.18, "RPBE": 0.15}], "agreement": {"margin": 0.03, "rev-vdW-DF2 against r²SCAN+rVV10": {"on_each_member's_sign": {"agree": 2, "disagree": 0}, "on_each_pair's_order": {"agree": 0, "disagree": 0, "too_close_to_tell": 1}, "mean_difference": -0.01, "mean_absolute_difference_as_percent_of_the_mean_size": 19.4, "mean_absolute_difference_in_changes_between_members_as_percent_of_their_mean_size": null}, "RPBE against r²SCAN+rVV10": {"on_each_member's_sign": {"agree": 2, "disagree": 0}, "on_each_pair's_order": {"agree": 0, "disagree": 0, "too_close_to_tell": 1}, "mean_difference": -0.06, "mean_absolute_difference_as_percent_of_the_mean_size": 38.7, "mean_absolute_difference_in_changes_between_members_as_percent_of_their_mean_size": null}}}, {"quantity": "the reaction energy of the ligand's uptake, to the lowest adsorbed product found, in eV", "methods_and_checks": ["Plane-wave PAW DFT on slabs in the DFT code, with no zero-point terms. A learned potential proposed the structures, r²SCAN+rVV10 converged them, and any other method is a single point on those. This sort of step hasn't been checked against measurements. In a related check of 14 measured bonds of H, O, Cl and I atoms to metals, r²SCAN+rVV10 overbound by a mean 12% (28% in the four with a halogen), where RPBE erred by 5%. The methods' agreement is therefore also counted without them."], "members": [{"member": "F", "note": "Its own record lists a doubt.", "r²SCAN+rVV10": -0.67, "rev-vdW-DF2": -0.71, "RPBE": -0.69}, {"member": "Cl", "note": "Its own record lists a doubt.", "r²SCAN+rVV10": -0.79, "rev-vdW-DF2": -0.77, "RPBE": -0.96}], "agreement": {"margin": 0.03, "all methods but RPBE": {"on_each_member's_sign": {"agree": 2, "disagree": 0}, "on_each_pair's_order": {"agree": 1, "disagree": 0}}, "all methods": {"on_each_member's_sign": {"agree": 2, "disagree": 0}, "on_each_pair's_order": {"agree": 1, "disagree": 0}}, "rev-vdW-DF2 against r²SCAN+rVV10": {"on_each_member's_sign": {"agree": 2, "disagree": 0}, "on_each_pair's_order": {"agree": 1, "disagree": 0}, "mean_difference": -0.01, "mean_absolute_difference_as_percent_of_the_mean_size": 4.1, "mean_absolute_difference_in_changes_between_members_as_percent_of_their_mean_size": 50.0}, "RPBE against r²SCAN+rVV10": {"on_each_member's_sign": {"agree": 2, "disagree": 0}, "on_each_pair's_order": {"agree": 1, "disagree": 0}, "mean_difference": -0.095, "mean_absolute_difference_as_percent_of_the_mean_size": 13.0, "mean_absolute_difference_in_changes_between_members_as_percent_of_their_mean_size": 125.0}}}, {"quantity": "the desorption energy of the lowest adsorbed product found, in eV", "methods_and_checks": ["Plane-wave PAW DFT on slabs in the DFT code, with no zero-point terms. A learned potential proposed the structures, r²SCAN+rVV10 converged them, and any other method is a single point on those. This sort of step hasn't been checked against measurements. In a related check of 14 measured bonds of H, O, Cl and I atoms to metals, r²SCAN+rVV10 overbound by a mean 12% (28% in the four with a halogen), where RPBE erred by 5%. The methods' agreement is therefore also counted without them."], "members": [{"member": "F", "note": "Its own record lists a doubt.", "r²SCAN+rVV10": 6.15, "rev-vdW-DF2": 6.08, "RPBE": 4.71}, {"member": "Cl", "note": "Its own record lists a doubt.", "r²SCAN+rVV10": 6.56, "rev-vdW-DF2": 6.5, "RPBE": 4.59}], "agreement": {"margin": 0.03, "all methods but RPBE": {"on_each_member's_sign": {"agree": 2, "disagree": 0}, "on_each_pair's_order": {"agree": 1, "disagree": 0}}, "all methods": {"on_each_member's_sign": {"agree": 2, "disagree": 0}, "on_each_pair's_order": {"agree": 0, "disagree": 1}}, "rev-vdW-DF2 against r²SCAN+rVV10": {"on_each_member's_sign": {"agree": 2, "disagree": 0}, "on_each_pair's_order": {"agree": 1, "disagree": 0}, "mean_difference": -0.065, "mean_absolute_difference_as_percent_of_the_mean_size": 1.0, "mean_absolute_difference_in_changes_between_members_as_percent_of_their_mean_size": 2.4}, "RPBE against r²SCAN+rVV10": {"on_each_member's_sign": {"agree": 2, "disagree": 0}, "on_each_pair's_order": {"agree": 0, "disagree": 1}, "mean_difference": -1.71, "mean_absolute_difference_as_percent_of_the_mean_size": 26.8, "mean_absolute_difference_in_changes_between_members_as_percent_of_their_mean_size": 129.3}}}, {"quantity": "the reaction energy, to the product in the gas, in eV", "methods_and_checks": ["Plane-wave PAW DFT on slabs in the DFT code, with no zero-point terms. A learned potential proposed the structures, r²SCAN+rVV10 converged them, and any other method is a single point on those. This sort of step hasn't been checked against measurements. In a related check of 14 measured bonds of H, O, Cl and I atoms to metals, r²SCAN+rVV10 overbound by a mean 12% (28% in the four with a halogen), where RPBE erred by 5%. The methods' agreement is therefore also counted without them."], "members": [{"member": "F", "note": "Its own record lists a doubt.", "r²SCAN+rVV10": 5.48, "rev-vdW-DF2": 5.37, "RPBE": 4.01}, {"member": "Cl", "note": "Its own record lists a doubt.", "r²SCAN+rVV10": 5.76, "rev-vdW-DF2": 5.73, "RPBE": 3.63}], "agreement": {"margin": 0.03, "all methods but RPBE": {"on_each_member's_sign": {"agree": 2, "disagree": 0}, "on_each_pair's_order": {"agree": 1, "disagree": 0}}, "all methods": {"on_each_member's_sign": {"agree": 2, "disagree": 0}, "on_each_pair's_order": {"agree": 0, "disagree": 1}}, "rev-vdW-DF2 against r²SCAN+rVV10": {"on_each_member's_sign": {"agree": 2, "disagree": 0}, "on_each_pair's_order": {"agree": 1, "disagree": 0}, "mean_difference": -0.07, "mean_absolute_difference_as_percent_of_the_mean_size": 1.2, "mean_absolute_difference_in_changes_between_members_as_percent_of_their_mean_size": 28.6}, "RPBE against r²SCAN+rVV10": {"on_each_member's_sign": {"agree": 2, "disagree": 0}, "on_each_pair's_order": {"agree": 0, "disagree": 1}, "mean_difference": -1.8, "mean_absolute_difference_as_percent_of_the_mean_size": 32.0, "mean_absolute_difference_in_changes_between_members_as_percent_of_their_mean_size": 235.7}}}]}